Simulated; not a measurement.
{"formula": "EuZnGeS4", "space_group": "Fddd", "property": "relaxed structure and ground state", "method": {"name": "PBEsol", "program": "dft", "in_general": "The crystal is relaxed with density functional theory in a plane-wave PAW code, using PBEsol, a GGA functional, with spin. DFT starts from a learned potential's guess (PET-MAD or PET-OMat) where that lies near the starting structure, and from the starting structure too where the guess goes far. A few collinear magnetic orders are tried wherever a moment survives, and the relaxation keeps the starting symmetry unless such an order lowers it. All this is at 0 K, for perfectly ordered crystals, without zero-point energy, spin–orbit coupling, a Hubbard U or long-range dispersion forces.", "caveats": ["PBEsol puts Eu's filled 4f levels too high, which narrows the gap of a compound of divalent Eu or closes it, and its volume can be 10% too small.", "The ground state's runs didn't search the filling of the open d or f shell, so a state of lower energy, perhaps with a gap, may have been missed.", "Its measured Zn–S and Ge–S bonds are about equally long, so Zn and Ge are probably mixed in the real crystal. Here they are ordered."]}, "notes": ["PBEsol puts Eu's filled 4f levels too high, which narrows the gap of a compound of divalent Eu or closes it, and its volume can be 10% too small."], "caution": "Some of these results are doubtful; see the notes after them.", "values": {"volume_Å3_per_atom": 21.55, "density_g_per_cm3": 4.6, "formation_energy_eV_per_atom": -0.995, "band_gap_eV": 0.0, "magnetic_order": "antiferromagnetic", "net_spin_moment_μB_per_formula_unit": 0.0, "largest_atomic_spin_moment_μB": 6.68}, "structure": {"origin_choice": 2, "cell": {"a": 12.038, "b": 20.026, "c": 20.021}, "sites": [["Eu", "8a", 0.125, 0.125, 0.125], ["Eu", "8b", 0.125, 0.125, 0.625], ["Eu", "16g", 0.125, 0.125, 0.3712], ["Zn", "32h", 0.0844, 0.2983, 0.2464], ["Ge", "32h", 0.132, 0.2592, 0.7539], ["S", "32h", 0.0095, -0.0014, 0.9087], ["S", "32h", 0.0082, 0.2509, 0.665], ["S", "32h", -0.0009, 0.3433, 0.4999], ["S", "32h", 0.015, 0.0836, 0.7509]], "relaxed_in": "PBEsol", "starting_structure": "a measured one from the Crystallography Open Database", "before_relaxation": {"space_group": "Fddd", "origin_choice": 2, "cell": {"a": 12.234, "b": 20.398, "c": 20.682}, "sites": [["Eu", "8a", 0.125, 0.125, 0.125], ["Eu", "8b", 0.125, 0.125, 0.625], ["Eu", "16g", 0.125, 0.125, 0.3732], ["Zn", "32h", 0.0862, 0.3041, 0.2498], ["Ge", "32h", 0.1241, 0.2625, 0.7505], ["S", "32h", 0.0007, 0, 0.9167], ["S", "32h", 0.0013, 0.2503, 0.667], ["S", "32h", 0.0044, 0.345, 0.4991], ["S", "32h", 0.0149, 0.0794, 0.7512]]}}, "measured": ["Measured at 296 K: a = 12.234 Å, b = 20.398 Å and c = 20.682 Å (Chi et al., RSC Advances, 2017; COD 7227463). The relaxed volume is 6.5% smaller. In the measured cell, the relaxed fractional coordinates put every atom within 0.20 Å of its measured place."], "notes_on_the_results": {"notes": ["Relaxed EuZnGeS₄: space group Fddd, 56 atoms in the primitive cell, 21.55 Å³ per atom, 4.60 g/cm³", "Neighbours: Eu1 and Eu3 have 8 S at 2.92 to 3.09 Å. Eu2 has 8 S (4 at 2.97 and 4 at 3.00 Å). Zn has 4 S at 2.29 to 2.40 Å [ZnS₄, with angles of 97 to 128°]. Ge has 4 S at 2.21 to 2.35 Å [GeS₄ tetrahedron, angles 94 to 124°]. S1 has 2 Zn at 2.30 and 2.31 Å (75° apart) and 2 Eu at 2.95 and 3.03 Å. S2 has 2 Ge at 2.33 and 2.35 Å (86° apart) and 2 Eu at 3.00 and 3.09 Å. S3 and S4 have 1 Ge at 2.21 to 2.24 Å, 1 Zn at 2.29 to 2.40 Å (Ge–S–Zn 106 to 114°) and 2 Eu at 2.92 to 3.00 Å. The shortest Zn–Zn distance is 2.81 Å, Ge–Ge 3.20 Å, Zn–Ge 3.60 Å, Eu–Ge 3.67 Å and Eu–Zn 3.78 Å.", "DFT ends in this structure both from the starting structure and from a learned potential's guess.", "Formation energy: −0.995 eV per atom, from bcc Eu (space group Im-3m, antiferromagnetic in PBEsol), hcp Zn (space group P6_3/mmc), Ge (space group Fd-3m) and orthorhombic S₈ (space group Fddd).", "Magnetism: undecided, since the lowest states are too close to rank with confidence. One has a net moment of 1.7 μB per formula unit, and the results here are for another, which is antiferromagnetic, with no net moment. Spins are opposed in all of the Eu1–Eu3 pairs at 4.93 Å and in none of the Eu2–Eu3 pairs at 5.08 Å. The pairs that S bridges at over 140° are Eu–S–Eu at 5.84 Å (148 to 155°), half opposed. The moments within atomic spheres, whose radii are about 0.4 of each atom's shortest bond and so grow with it, are Eu1 ±6.62, Eu2 ±6.68, Eu3 ±6.64 μB.", "This is the lowest state found from 46 collinear starts. On the structure relaxed from parallel spins, rougher runs with fewer k-points give the states these energies in meV per Eu, by the share of pairs that are opposed: this order (all of Eu1–Eu3 at 4.93 Å, none of Eu2–Eu3 at 5.08 Å, none of Eu1–Eu3 at 5.84 Å and all of Eu2–Eu3 at 5.84 Å), −4.6; all of Eu1–Eu3 at 4.93 Å, all of Eu2–Eu3 at 5.08 Å, none of Eu1–Eu3 at 5.84 Å and none of Eu2–Eu3 at 5.84 Å, −4.3; all of Eu1–Eu3 at 4.93 Å, all of Eu2–Eu3 at 5.08 Å, half of Eu1–Eu3 at 5.84 Å and half of Eu2–Eu3 at 5.84 Å, −4.3; all of Eu1–Eu3 at 4.93 Å, all of Eu2–Eu3 at 5.08 Å, all of Eu1–Eu3 at 5.84 Å and all of Eu2–Eu3 at 5.84 Å, −3.9; parallel, 0. With the full k-points, and relaxed only where that promised a gain, this state lies 4.1 meV per Eu below parallel spins. Relaxing this order promised next to no gain, so its structure is the one to which the parallel start relaxed. The list leaves out further states, from −4.3 up.", "Band gap (PBEsol): none, or under 0.05 eV, as the valence and conduction bands touch or nearly do. The density of states at the Fermi level, averaged over about 0.1 eV, is 0.73 per eV per atom. But PBEsol puts europium's filled 4f states too high, which often closes a gap. The electrons here nearly fill whole bands, so the real crystal may well be a semiconductor."], "on_the_method": {"caveats": ["The density of states at the Fermi level, averaged over about 0.1 eV, is 0.73 per eV per atom. But PBEsol puts europium's filled 4f states too high, which often closes a gap."]}}, "run_times": {"this_calculation": ["The learned potential PET-OMat, first guess at the structure, which DFT may not use (56 atoms): 8 s on 4 vCPUs (Intel Xeon).", "PBEsol single point, 55 runs (spin-polarised): from 20 s (56 atoms, 2×2×2 k-mesh) to 2.8 min (56 atoms, 72 k-points) on 16 vCPUs, summing to 63 min.", "PBEsol relaxation, 2 runs (56 atoms, spin-polarised): 69 s (16 k-points, 6 steps) and 1.7 min (32 k-points, 7 steps) on 16 vCPUs.", "PBEsol single point with band energies (56 atoms, 72 k-points, bands at 46 k-points, spin-polarised): 6.3 min on 16 vCPUs (Intel Xeon).", "Together these used 19 vCPU-hours."]}}